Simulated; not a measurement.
{"material": "amorphous SiO₂/largely crystalline HfO₂ with an oxide layer of 75% Al and 25% Gd", "family": "dipole layers between amorphous silica and largely crystalline hafnia", "design": {"dopant": "Al", "codopant": "Gd", "share": 25}, "added_cations_1e14_per_cm2": {"Al": 5.44, "Gd": 1.81}, "method": "Learned potentials made this structure. NEP89 quenched the two films, and PET-MAD relaxed them, and then, with every mass set to 25 u, melted the middle of the stack at 5000 K, held it at 3200 K for 4.5 ps, cooled it to 1400 K in 9 ps and then to 100 K, and relaxed it. r²SCAN in VASP at 420 eV (PAW, Γ point, dipole correction) then relaxed it for up to 12 steps, towards 0.12 eV/Å. Atoms tagged 0 stayed where the potentials put them, and those tagged 2 moved as one body. A threshold shift is the vacuum step of a blank, which is the same stack with a layer of HfO₂, less this stack's. The learned potential is poor for open 4f shells, so it melted Y in place of Gd, and only the DFT relaxation tells the two apart. There Gd is trivalent, with its 4f electrons held in the core, so their levels are left out of the gap. Our DFT code has no PAW file of Eu, Gd or Yb with 4f in the core, so VASP calculated these cells. The undoped ones are our DFT code's.", "check_against_measurements": "This method missed its check: for six elements, differences between mean shifts were 0.32 V off, where 0.25 was allowed and predicting no change gives 0.44. That supports a large change's direction, and not its size. The other quantities are unchecked. Measured with Al alone, in other stacks: +40 mV for each 10¹⁴/cm² (Suarez-Segovia et al., IEEE Electron Device Letters), and +0.12 V for 0.56 nm of its oxide (Zheng et al., IEEE Transactions on Electron Devices, 2022). Measured with Gd alone, in other stacks: about −0.35 V from a cap of unknown dose, though +0.11 V without the gate's silicon overlayer (Caraveo-Frescas et al., Applied Physics Letters, 2012).", "limits": "There is no silicon channel, gate metal or fixed charge, and the layer was put at the interface by hand. The potentials have no explicit long-range electrostatics. PET-MAD's energies favour large dipoles more than r²SCAN's do, so it probably exaggerates differences between layers. The slab's free faces can set its gap. The melt's height is fixed by an assumed volume for each oxide, which the added thickness mostly repeats.", "note": "This is one small glass. Its step scatters from glass to glass by 0.6 to 1.2 V, depending on the layer, so only the mean of many is a prediction. A state's shares are of its weight inside VASP's PAW spheres, and another division would give other shares.", "zero_of_the_shifts": "The blank only adds HfO₂ to HfO₂, which should shift nothing, yet its vacuum step lies 0.26 ± 0.05 V from that of the stack with no layer, for an unknown cause. So the zero of these shifts is unsure by about that much, and those from the blank were mostly more negative than the measured ones. This layer's mean shift is negative from the blank and positive from the stack with no layer, so the calculation doesn't show which way it moves a threshold.", "threshold_shift_of_all_cells_V": {"mean": -0.094, "standard_error": 0.076, "cells": 127, "mean_from_the_stack_with_no_layer": 0.171}, "r2SCAN": {"vacuum_step_hafnia_less_silica_eV": -0.631, "slab_gap_eV": 4.231, "highest_filled_state_shares": {"Si": 0.0, "O": 0.94, "Hf": 0.05, "Gd": 0.01, "Al": 0.0}, "lowest_empty_state_shares": {"Si": 0.0, "O": 0.15, "Hf": 0.84, "Gd": 0.0, "Al": 0.01}, "threshold_shift_V": -1.391, "largest_force_left_eV_per_angstrom": 0.309, "dopants": {"Al": {"effective_coordination_number": 4.33, "oxygen_bond_angstrom": 1.828, "share_of_its_oxygens_on_Si": 0.21, "share_of_its_oxygens_on_Hf": 0.88}, "Gd": {"effective_coordination_number": 5.06, "oxygen_bond_angstrom": 2.251, "share_of_its_oxygens_on_Si": 0.64, "share_of_its_oxygens_on_Hf": 0.45}}, "Si_O_Si_bridges": 42, "oxygens_on_one_Si": 12, "O_O_bonds": 0}, "structure_from_the_learned_potentials": {"cell_angstrom": [10.5, 10.5, 29.0], "elements": "Si O Si O Si O Si Si O O O Si O Si O O O Si O O O O Si O Si O O O O Si O O O O O O Si Si Si Si Si O O O O O Si O O O O O O O O O Si O O O Si Si O O O Si O Si O O Si Si O O Hf Hf O O Hf O Hf O O O O Hf Hf O Hf O Hf O O Hf O O O O O Hf O Hf O O O O Hf O O O O Hf O O Hf O O Hf Hf O O Hf O Hf Hf O Hf O O O Hf O O O Hf O O O O O O Hf Hf O Gd Gd O Al O O O O Al O Al Al Al O O Al O O O O", "tags": "01010000111111011111110110011001001011101000011110000010000101001101001012122112212112211222111221112121111122121111221112221212122122122212122211111111111111111111", "positions_angstrom": [[3.743, 9.258, 7.476], [4.995, 4.015, 10.877], [0.996, 9.025, 6.634], [4.33, 1.474, 11.169], [5.669, 6.847, 7.642], [3.729, 0.395, 7.689], [1.188, 6.043, 6.315], [9.689, 3.949, 6.083], [0.625, 6.725, 15.751], [2.415, 9.617, 12.946], [7.697, 4.144, 12.628], [8.691, 1.398, 9.523], [1.443, 7.736, 10.588], [1.596, 4.241, 11.01], [6.398, 7.084, 9.067], [8.379, 6.507, 13.714], [4.434, 2.481, 13.651], [7.34, 5.689, 12.889], [0.32, 4.638, 10.097], [8.908, 0.258, 10.598], [5.768, 5.89, 13.308], [0.928, 3.794, 12.393], [3.985, 4.706, 6.436], [7.757, 9.53, 12.71], [0.246, 2.548, 13.19], [5.349, 4.508, 5.51], [6.988, 3.467, 7.344], [8.44, 2.754, 10.419], [1.134, 1.293, 12.704], [10.188, 5.199, 8.749], [9.614, 4.097, 7.711], [9.829, 3.324, 17.767], [8.946, 6.193, 9.034], [3.477, 3.138, 6.675], [2.568, 5.563, 11.283], [4.702, 2.614, 8.756], [5.083, 1.444, 12.61], [1.865, 6.752, 14.75], [4.15, 2.814, 10.271], [4.295, 1.884, 7.372], [7.96, 2.697, 12.0], [2.595, 9.152, 6.326], [4.532, 5.652, 7.686], [8.241, 4.316, 5.378], [0.747, 9.041, 8.245], [2.546, 3.186, 10.248], [2.186, 7.085, 11.876], [8.526, 8.289, 10.498], [10.36, 9.46, 12.235], [8.18, 1.117, 6.34], [0.695, 7.567, 5.968], [9.844, 1.242, 8.349], [0.072, 10.287, 6.146], [0.232, 5.026, 5.497], [1.635, 10.285, 10.478], [2.716, 5.594, 5.911], [6.854, 4.629, 6.193], [5.634, 1.477, 6.559], [7.288, 1.22, 8.751], [6.683, 1.75, 12.339], [9.772, 1.103, 6.698], [8.885, 9.483, 11.574], [5.046, 8.304, 7.139], [3.22, 8.6, 8.869], [7.23, 6.195, 11.245], [7.852, 6.957, 9.94], [6.85, 6.189, 6.702], [1.742, 8.961, 9.551], [0.929, 5.877, 7.926], [10.278, 2.436, 5.899], [1.269, 10.302, 12.111], [7.044, 1.832, 7.254], [5.445, 1.165, 16.009], [3.11, 2.953, 21.609], [4.236, 2.682, 15.615], [1.862, 6.445, 23.196], [5.965, 4.7, 23.619], [9.547, 8.134, 20.033], [3.112, 10.053, 19.446], [0.715, 4.696, 23.622], [1.862, 2.947, 23.196], [1.646, 6.393, 19.056], [8.36, 2.947, 21.61], [7.329, 6.375, 17.434], [9.608, 1.147, 19.928], [9.774, 8.195, 22.091], [7.112, 2.948, 23.196], [3.037, 7.943, 14.886], [3.42, 2.951, 19.365], [0.718, 8.196, 23.616], [4.524, 8.199, 22.091], [5.639, 9.949, 21.806], [2.172, 1.2, 18.771], [6.643, 4.494, 17.248], [1.876, 3.574, 18.23], [0.717, 1.198, 23.618], [8.359, 6.451, 21.609], [8.3, 8.873, 15.508], [3.713, 7.619, 12.184], [6.914, 9.896, 14.42], [3.158, 4.701, 23.568], [8.405, 9.983, 19.433], [0.388, 6.444, 21.806], [2.932, 5.535, 14.972], [4.748, 9.834, 18.209], [2.497, 2.05, 16.124], [5.879, 1.091, 18.035], [4.184, 7.935, 19.859], [0.39, 2.948, 21.805], [3.108, 9.947, 21.608], [10.27, 1.058, 16.743], [9.775, 4.696, 22.092], [7.495, 10.388, 17.643], [7.25, 4.613, 19.302], [9.034, 2.605, 15.936], [1.684, 8.953, 18.889], [8.409, 1.201, 23.567], [1.861, 9.946, 23.193], [8.112, 6.513, 19.342], [4.414, 1.25, 19.969], [4.817, 2.952, 17.911], [9.775, 1.198, 22.092], [5.966, 1.198, 23.621], [7.11, 6.448, 23.194], [8.426, 2.8, 19.418], [3.159, 8.198, 23.566], [0.424, 4.925, 18.436], [3.158, 1.2, 23.561], [7.105, 1.235, 19.709], [8.406, 4.699, 23.564], [4.524, 4.699, 22.092], [9.746, 4.663, 19.99], [8.41, 8.198, 23.568], [8.358, 9.949, 21.61], [4.659, 6.568, 15.325], [5.638, 2.948, 21.807], [3.109, 6.448, 21.609], [5.967, 8.201, 23.618], [6.942, 8.201, 19.339], [0.386, 9.947, 21.806], [4.785, 7.068, 17.236], [4.526, 1.198, 22.09], [7.112, 9.948, 23.197], [5.638, 6.45, 21.804], [4.948, 6.019, 11.254], [8.918, 6.742, 15.762], [9.769, 6.582, 18.038], [8.964, 10.224, 16.542], [4.017, 4.844, 19.917], [8.118, 4.441, 15.855], [7.424, 2.589, 17.554], [8.15, 0.897, 15.262], [3.917, 8.963, 13.576], [9.236, 2.107, 12.77], [5.361, 8.174, 18.464], [3.196, 6.427, 19.819], [0.244, 8.045, 18.652], [1.306, 6.871, 13.195], [5.055, 10.433, 13.249], [1.273, 1.864, 17.36], [5.466, 8.386, 14.547], [0.067, 2.986, 14.721], [5.211, 4.582, 15.845], [9.674, 9.27, 17.889]]}, "structure_after_r2SCAN": {"cell_angstrom": [10.5, 10.5, 29.0], "elements": "Si O Si O Si O Si Si O O O Si O Si O O O Si O O O O Si O Si O O O O Si O O O O O O Si Si Si Si Si O O O O O Si O O O O O O O O O Si O O O Si Si O O O Si O Si O O Si Si O O Hf Hf O O Hf O Hf O O O O Hf Hf O Hf O Hf O O Hf O O O O O Hf O Hf O O O O Hf O O O O Hf O O Hf O O Hf Hf O O Hf O Hf Hf O Hf O O O Hf O O O Hf O O O O O O Hf Hf O Gd Gd O Al O O O O Al O Al Al Al O O Al O O O O", "tags": "01010000111111011111110110011001001011101000011110000010000101001101001012122112212112211222111221112121111122121111221112221212122122122212122211111111111111111111", "positions_angstrom": [[3.743, 9.258, 7.476], [4.913, 3.932, 10.921], [0.996, 9.025, 6.634], [4.392, 1.302, 11.009], [5.669, 6.847, 7.642], [3.729, 0.395, 7.689], [1.188, 6.043, 6.315], [9.689, 3.949, 6.083], [0.832, 6.861, 15.852], [2.44, 9.555, 12.959], [7.415, 3.941, 12.484], [8.71, 1.339, 9.526], [1.429, 7.666, 10.562], [1.602, 4.173, 10.964], [6.398, 7.084, 9.067], [8.564, 6.134, 13.513], [4.667, 2.242, 13.449], [7.361, 5.505, 12.766], [0.324, 4.588, 10.069], [8.964, 0.196, 10.587], [5.818, 5.821, 13.229], [0.968, 3.771, 12.37], [3.985, 4.706, 6.436], [7.719, 9.371, 12.598], [0.369, 2.52, 13.193], [5.349, 4.508, 5.51], [6.988, 3.467, 7.344], [8.594, 2.672, 10.463], [1.089, 1.235, 12.572], [10.188, 5.199, 8.749], [9.614, 4.097, 7.711], [10.031, 2.795, 17.451], [8.946, 6.193, 9.034], [3.477, 3.138, 6.675], [2.553, 5.499, 11.223], [4.702, 2.614, 8.756], [5.225, 1.173, 12.399], [1.977, 6.73, 14.737], [4.13, 2.719, 10.268], [4.295, 1.884, 7.372], [8.003, 2.563, 11.995], [2.595, 9.152, 6.326], [4.532, 5.652, 7.686], [8.241, 4.316, 5.378], [0.747, 9.041, 8.245], [2.519, 3.066, 10.234], [2.163, 6.999, 11.852], [8.562, 8.257, 10.429], [10.373, 9.369, 12.229], [8.18, 1.117, 6.34], [0.695, 7.567, 5.968], [9.844, 1.242, 8.349], [0.072, 10.287, 6.146], [0.232, 5.026, 5.497], [1.656, 10.217, 10.482], [2.716, 5.594, 5.911], [6.854, 4.629, 6.193], [5.634, 1.477, 6.559], [7.288, 1.22, 8.751], [6.827, 1.456, 12.134], [9.772, 1.103, 6.698], [8.898, 9.406, 11.551], [5.046, 8.304, 7.139], [3.22, 8.6, 8.869], [7.261, 6.099, 11.175], [7.854, 6.939, 9.925], [6.85, 6.189, 6.702], [1.736, 8.908, 9.549], [0.929, 5.877, 7.926], [10.278, 2.436, 5.899], [1.286, 10.211, 12.108], [7.044, 1.832, 7.254], [5.783, 0.624, 15.616], [3.488, 2.372, 21.155], [4.539, 2.205, 15.398], [2.24, 5.864, 22.741], [6.343, 4.119, 23.165], [9.971, 7.575, 19.544], [3.463, 9.42, 18.986], [1.093, 4.115, 23.167], [2.24, 2.366, 22.741], [2.008, 5.761, 18.557], [8.738, 2.366, 21.155], [7.412, 6.024, 17.189], [9.948, 0.596, 19.486], [10.152, 7.614, 21.637], [7.49, 2.367, 22.742], [3.18, 7.831, 14.83], [3.682, 2.348, 18.979], [1.096, 7.615, 23.161], [4.902, 7.618, 21.637], [6.017, 9.368, 21.351], [2.526, 0.576, 18.344], [6.84, 4.074, 16.959], [2.126, 2.917, 17.832], [1.095, 0.617, 23.164], [8.737, 5.87, 21.154], [8.348, 8.5, 15.186], [3.696, 7.53, 12.127], [6.908, 9.662, 14.377], [3.536, 4.12, 23.113], [8.809, 9.404, 19.012], [0.766, 5.863, 21.351], [2.937, 5.415, 14.859], [5.16, 9.261, 17.812], [2.839, 1.439, 15.735], [6.218, 0.561, 17.76], [4.558, 7.396, 19.491], [0.768, 2.367, 21.351], [3.486, 9.366, 21.153], [10.555, 0.575, 16.352], [10.153, 4.115, 21.638], [7.845, 9.934, 17.3], [7.61, 4.122, 18.933], [9.224, 2.208, 15.652], [2.048, 8.341, 18.383], [8.787, 0.62, 23.113], [2.239, 9.365, 22.738], [8.45, 6.016, 19.031], [4.746, 0.674, 19.523], [5.087, 2.369, 17.524], [10.153, 0.617, 21.637], [6.344, 0.617, 23.166], [7.488, 5.868, 22.74], [8.733, 2.262, 19.033], [3.537, 7.617, 23.112], [0.722, 4.324, 18.054], [3.536, 0.618, 23.106], [7.427, 0.702, 19.368], [8.784, 4.118, 23.11], [4.902, 4.118, 21.638], [10.117, 4.055, 19.612], [8.788, 7.617, 23.113], [8.736, 9.368, 21.156], [4.747, 6.253, 15.123], [6.016, 2.367, 21.352], [3.487, 5.867, 21.154], [6.345, 7.62, 23.164], [7.328, 7.748, 19.056], [0.764, 9.366, 21.351], [4.892, 6.531, 17.053], [4.904, 0.617, 21.635], [7.49, 9.367, 22.742], [6.016, 5.869, 21.35], [4.955, 5.974, 11.136], [9.055, 6.473, 15.576], [9.984, 5.899, 17.679], [9.251, 9.784, 16.126], [4.35, 4.246, 19.454], [8.302, 4.056, 15.618], [7.636, 2.128, 17.206], [8.428, 0.509, 14.966], [3.973, 8.823, 13.508], [9.247, 2.265, 12.995], [5.782, 7.606, 18.122], [3.579, 5.865, 19.312], [0.629, 7.42, 17.937], [1.322, 6.814, 13.208], [5.13, 10.167, 13.019], [1.597, 1.265, 16.951], [5.519, 8.153, 14.475], [0.43, 2.828, 14.761], [5.342, 4.2, 15.606], [9.938, 8.657, 17.368]]}, "run_times": ["melt and quench of 2 cells with the learned potential PET-MAD, 64 runs (164 atoms): 2,095 to 5,584 s each on 4 vCPUs (AMD EPYC, Intel Xeon).", "r²SCAN relaxation in VASP, 128 runs (164 atoms): 663 to 18,390 s each on 16 vCPUs (AMD EPYC, Intel Xeon).", "HSE06 single point in VASP, 4 runs (164 atoms): 1,049 to 1,639 s each on 16 vCPUs (AMD EPYC, Intel Xeon)."]}